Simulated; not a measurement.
{"formula": "MgWO4", "space_group": "P2/c", "property": "the elastic constants, and the bulk, shear and Young's moduli, in a hybrid", "method": {"name": "small strains in a hybrid, starting from the crystal as relaxed in B3LYP", "program": "dft", "run_in": "B3LYP", "as_run": ["The DFT code strained the relaxed crystal in B3LYP. Its stresses are corrected for a coarse k-mesh by runs of r²SCAN."], "in_general": "The crystal is strained slightly along each independent direction, in the hybrid that relaxed it and its own magnetic order. Each cell's atoms are relaxed on a coarse k-mesh, and r²SCAN's change of stress on a fine one corrects for that, except in a magnetic or correlated insulator, or where a strain nearly closes r²SCAN's gap. The moduli are Hill's means at 0 K. The DFT code relaxes the crystal and each strained cell's atoms, and gives the stresses. Our own scripts combine them and fit the constants."}, "notes": ["The DFT code strained the relaxed crystal in B3LYP. Its stresses are corrected for a coarse k-mesh by runs of r²SCAN."], "structure": {"cell": {"a": 4.714, "b": 5.739, "c": 4.959, "beta": 90.63}, "sites": [["Mg", "2e", 0, 0.1725, 0.25], ["W", "2f", 0.5, 0.682, 0.25], ["O", "4g", 0.2436, 0.1255, 0.6004], ["O", "4g", 0.2857, 0.3915, 0.0626]], "relaxed_in": "B3LYP", "starting_structure": "a measured one from the Crystallography Open Database"}, "values": {"bulk_modulus_in_GPa": 139, "shear_modulus_in_GPa": 60, "Young's_modulus_in_GPa": 157}, "notes_on_the_results": {"notes": ["Elastic constants in GPa (atoms relaxed under strains of about 1%, x along a and y in the plane of a and b): C₁₁ = 225, C₁₂ = 88.1, C₁₃ = 94.5, C₂₂ = 211, C₂₃ = 90.2, C₃₃ = 288, C₄₄ = 69.4, C₅₅ = 87.1, C₆₆ = 32.1, C₁₅ = 10.7, C₂₅ = 0.3, C₃₅ = 18.2, C₄₆ = −21.2.", "A polycrystal, by Hill's mean: bulk modulus 139 GPa, shear modulus 59.9 GPa, Young's modulus 157 GPa, Poisson's ratio 0.31.", "Held at the hybrid's lattice and not its own, and with its atoms relaxed, r²SCAN gives a bulk modulus of 133 GPa and a shear modulus of 58.7 GPa."]}, "run_times": {"this_calculation": ["r²SCAN relaxation in a fixed cell for the elastic constants, 9 runs (12 atoms, 150 k-points): from 11 s to 39 s (both of those: 6 steps) on 16 vCPUs (AMD EPYC), summing to 3.3 min.", "B3LYP relaxation in a fixed cell for the elastic constants, 8 runs (12 atoms, 24 k-points): from 29 s (3 steps) to 60 s (4 steps) on 16 vCPUs, summing to 6.7 min.", "r²SCAN single point for the elastic constants, 16 runs (12 atoms): from 2 s (24 k-points) to 8 s (150 k-points) on 4 vCPUs (AMD EPYC), summing to 75 s.", "Together these used 2.7 vCPU-hours."]}}